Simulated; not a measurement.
{"formula": "Sm3AlC", "space_group": "Pm-3m", "property": "Seebeck coefficient against doping and temperature", "of": {"carriers": "electrons"}, "method": {"name": "Boltzmann equation at a constant relaxation time, on r²SCAN's bands with spin–orbit coupling", "program": "VASP 6.6.1 and BoltzTraP2 26.3.1", "known_error": "In our tests on six undoped semimetals at 300 K, it had the wrong sign in four, and missed the measured coefficients by 9 to 177 μV/K. In later tests with our DFT code on ScAs and WSi₂, whose bands overlap by over 1 eV, it had the right signs, and missed their small coefficients by up to 7 μV/K. Our only test on a doped crystal whose bands overlap by over 0.1 eV in r²SCAN was Cu₃SbSe₄, which is really a semiconductor, and there it missed measured coefficients by up to 340 μV/K."}, "notes": ["The bands are VASP's, with its own PAW files, since our DFT code can't give spin–orbit coupling with the PAW files that we made to hold 4f in the core. So their gap without the coupling can differ from the ground state's.", "BoltzTraP2 interpolated the bands from 278 k-points that symmetry leaves distinct, and misses further points near the edges by about 2 meV.", "Each mass is that of one parabolic band with as many electrons and the same conductivity or Seebeck coefficient. Those are of the electrons alone, and count the undoped crystal's own among them.", "While one sign of carrier conducts, the coefficient depends on how the relaxation time changes with energy, and not on its length. The second set of values has scattering in proportion to the density of states, which in doped crystals missed measurements by more, nearly always falling short, and sometimes had the wrong sign. Among undoped semimetals it had the measured sign in CoSi, NbP, NbAs, TaAs and ScAs, but on r²SCAN's bands not in Fe₂VAl.", "Doping only moves the Fermi level in the static crystal's bands, which is crude at 10²¹ per cm³. Phonon drag and polarons are left out, and whether the crystal can be so doped or so heated isn't calculated.", "The remaining notes are on the crystal's structure and ground state.", "Sm is calculated as trivalent, with its 4f electrons held in the core, so their moment and levels are left out. Its PAW file is pslibrary's, regenerated with an added f projector that was set by agreement with VASP."], "caution": "Some of these results are doubtful; see the notes after them.", "structure": {"cell": {"a": 5.013}, "sites": [["Sm", "3c", 0, 0.5, 0.5], ["Al", "1a", 0, 0, 0], ["C", "1b", 0.5, 0.5, 0.5]], "relaxed_in": "r²SCAN", "starting_structure": "a calculated one from the Materials Project"}, "values": {"net_doping_per_cm3": [1e+18, 1e+19, 1e+20, 1e+21], "seebeck_coefficient_microvolt_per_K": {"300 K": [11, 10, -3, -52], "600 K": [16, 15, 5, -63], "900 K": [16, 16, 9, -49]}, "seebeck_coefficient_with_scattering_by_density_of_states_microvolt_per_K": {"300 K": [-24, -26, -38, -10], "600 K": [-18, -18, -23, -42], "900 K": [-28, -28, -31, -52]}, "conductivity_over_relaxation_time_1e18_per_ohm_m_s": {"300 K": [23, 23, 23, 39], "600 K": [34, 34, 34, 44], "900 K": [48, 48, 48, 53]}, "undoped_seebeck_coefficient_microvolt_per_K": {"300 K": 11, "600 K": 16, "900 K": 16}, "undoped_seebeck_coefficient_with_scattering_by_density_of_states_microvolt_per_K": {"300 K": -24, "600 K": -18, "900 K": -28}, "undoped_conductivity_over_relaxation_time_1e18_per_ohm_m_s": {"300 K": 23, "600 K": 34, "900 K": 48}, "undoped_carriers_of_each_sign_per_cm3": {"300 K": 2.5e+20, "600 K": 4.4e+20, "900 K": 6.9e+20}, "fermi_level_above_the_conduction_band_bottom_eV": {"300 K": [0.05, 0.05, 0.06, 0.15], "600 K": [0.05, 0.06, 0.06, 0.15], "900 K": [0.06, 0.06, 0.07, 0.14]}, "conductivity_mass_in_electron_masses": {"300 K": [0.68, 0.68, 0.7, 0.79], "600 K": [0.77, 0.77, 0.77, 0.82], "900 K": [0.83, 0.83, 0.84, 0.87]}, "seebeck_mass_in_electron_masses": {"300 K": [2.3, 2.3, 2.2, 2.2], "600 K": [2.1, 2.1, 2.1, 2.1], "900 K": [2.1, 2.1, 2.1, 2.0]}, "highest_power_factor_over_relaxation_time_1e10_W_per_m_K2_s": {"300 K": 10, "600 K": 17, "900 K": 13}, "doping_at_that_power_factor_per_cm3": {"300 K": 1e+21, "600 K": 1e+21, "900 K": 1e+21}, "seebeck_coefficient_at_that_power_factor_microvolt_per_K": {"300 K": -52, "600 K": -63, "900 K": -49}, "overlap_of_these_bands_eV": 0.24}, "ground_state": {"method": "r²SCAN", "program": "our DFT code", "energy_above_hull_meV_per_atom": 0, "magnetic_order_without_4f_moments": "none"}, "notes_on_the_results": {"notes": ["The undoped crystal's own electrons and holes change the coefficient by 10 μV/K or more up to 10²¹ per cm³ at 300 K, up to 10²¹ at 600 K and up to 10²¹ at 900 K, and the second set's often at heavier doping and lower temperature too. Those values, of which some even have their sign reversed, hang on the overlap, and on giving electrons and holes the same relaxation time. r²SCAN can close a real gap.", "The bands have an overlap of 0.24 eV, against an overlap of 0.21 eV without spin–orbit coupling. A narrow gap or an overlap can change much with the method, and these results with it. The 4f electrons of Sm are held in the core. That leaves out their moments, which would scatter the carriers, and their levels, which may lie in the gap and trap them.", "Within 0.3 eV of their bottom, the conduction bands have minima at a point near k = (0.22, 0, 0) (6 valleys). Here k is in the reciprocal axes of the conventional cell. Valleys with a barrier of under 15 meV between them count as one.", "If the real crystal has a gap, even HSE06 may leave it too narrow or closed, since the structure was relaxed without one, which can move the bonds that set it.", "The undoped values hang on the overlap, and the coefficient above all on the assumption that electrons and holes have the same relaxation time. At 300, 600 and 900 K the two sets disagree even in its sign, so the bands alone don't settle it.", "The highest power factor is sought among the dopings of 10¹⁷ to 10²¹ per cm³ that give the coefficient the carriers' own sign, and leave the Fermi level within 0.5 eV of the overlap. At 300, 600 and 900 K it is still rising at one of those limits. At 300, 600 and 900 K its coefficient is under 100 μV/K in size, so the carriers' own conduction of heat would leave a poor thermoelectric."]}, "run_times": {"this_property": ["VASP, r²SCAN single point, 2 runs (5 atoms): 18 s (54 k-points, light settings) and 49 s (500 k-points) on 4 vCPUs (Intel Xeon).", "VASP, r²SCAN single point with band energies (5 atoms, 500 k-points, bands at 155 k-points): 2.6 min on 4 vCPUs (Intel Xeon).", "VASP, r²SCAN+SOC single point with band energies, 4 runs (5 atoms, 500 k-points): from 4.2 min (bands at 22 k-points) to 8.1 min (bands at 158 k-points) on 16 vCPUs (AMD EPYC), summing to 26 min.", "BoltzTraP2, band interpolation and Boltzmann transport (5 atoms, 9 bands, 278 irreducible k-points): 20 s on 4 vCPUs (AMD EPYC).", "BoltzTraP2, band interpolation and search for valleys (5 atoms, 9 bands, 278 irreducible k-points): 16 s on 4 vCPUs (AMD EPYC).", "Together these used 7.1 vCPU-hours."]}}